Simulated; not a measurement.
{"formula": "Bi2ZnVO6", "space_group": "Cm", "property": "refractive index and optical absorption", "method": {"name": "r²SCAN+U by independent particles, moved to HSE06's gap, without excitons, local fields, phonons or spin–orbit coupling", "program": "dft", "known_error": "We have no test on magnets, and in our tests on 54 other crystals with direct gaps over 1.2 eV, it missed the refractive index measured below the gap by 3% on average."}, "notes": ["In a magnet one shift for all transitions is crude, and those within an ion's own shell, which colour many such crystals, are missing. If p, d or f levels of Bi form a band edge, spin–orbit coupling mixes them, which can brighten a weak or forbidden transition, though not one that parity forbids, and can shrink the spread between polarisations.", "Spin–orbit coupling, which is left out, narrows the band gap by an estimated 0.26 eV, and may move the onsets by as much.", "The onsets share the error of HSE06's gap. In our tests on seven magnetic oxides of Ti or V, HSE06's gap was 0.9 to 2.2 eV wider than the measured one.", "The remaining notes are on the crystal's structure and ground state.", "With spin–orbit coupling a gap in r²SCAN+U is usually too narrow, so it needn't be nearer the real one than the gap without.", "r²SCAN+U can choose the wrong magnetic order, or give one to a crystal that really has none.", "A U can give moments to a compound with one d electron that really has none, as it does the metal SrVO₃, and VO₂, whose ions really pair."], "values": {"refractive_index_at_long_wavelengths": 2.26, "electronic_permittivity": 5.12, "refractive_index_at_589_nm": 2.34, "refractive_index_at_589_nm_by_polarisation": {"at 55° from a": 2.28, "along b": 2.37, "at 18° from c": 2.38}, "birefringence_at_long_wavelengths": 0.078, "birefringence_at_589_nm": 0.097, "abbe_number": null, "onset_of_direct_absorption_at_1_per_μm_eV": 3.19, "onset_above_band_gap_eV": 0.66, "onset_of_direct_absorption_at_10_per_μm_eV": 4.29, "direct_absorption_at_589_nm_per_μm": 0, "efficiency_of_an_ideal_solar_cell_0.5_μm_thick_by_direct_absorption_percent": 2.8}, "structure": {"cell": {"a": 7.605, "b": 7.467, "c": 6.011, "beta": 127.64}, "sites": [["Bi", "4b", 0, 0.2367, 0], ["Zn", "2a", 0.0541, 0, 0.5527], ["V", "2a", 0.5629, 0, 0.5966], ["O", "2a", 0.3922, 0, 0.7305], ["O", "2a", 0.3851, 0, 0.2432], ["O", "2a", 0.8702, 0, 0.7045], ["O", "2a", 0.8988, 0, 0.1598], ["O", "4b", 0.1351, 0.2531, 0.7267]], "relaxed_in": "r²SCAN+U (U = 1 eV on V)", "starting_structure": "a calculated one from the Alexandria database"}, "ground_state": {"method": "r²SCAN+U", "program": "dft", "energy_above_hull_meV_per_atom": 28, "magnetic_order": "antiferromagnetic"}, "notes_on_the_results": {"notes": ["Every transition is moved up by 1.08 eV, which makes the least direct gap 2.70 eV, as in HSE06. The band gap in HSE06 is 2.53 eV, and without phonons nothing is absorbed between the two.", "The transition across r²SCAN+U's least direct gap is weak: its Kane energy 2|p|²/m is 0.03 eV, as a mean over polarisations. The first transition at that point whose mean Kane energy is 1 eV or more lies 1.67 eV higher.", "Direct absorption that is under 1 per μm, but can still matter in a thick piece, begins at the least direct gap of 2.70 eV.", "Some polarisation reaches 1 per μm at 3.12 eV, and at 3.30 eV all of them do, a spread of 0.18 eV. The first polarisation lies along b and the last at 63° from c, 90° apart.", "Up to 10 eV, the mean ε₂, smoothed by 0.1 eV, has peaks of 0.40 at 3.3 eV, 8.5 at 7.2 eV and 7.4 at 8.4 eV.", "The mean index rises by 0.0676 from 656 to 486 nm, for an Abbe number of 19.9, which doesn't count, since the crystal absorbs at or near those wavelengths.", "Sunlight (AM1.5G) offers 5.9 mA/cm² above the band gap of 2.53 eV, of which a film 500 nm thick on a mirror, with no reflection at its front, absorbs 1.4 by direct transitions. With only the radiative loss of a perfect absorber with that gap, a film's efficiency would be 2.8%."]}, "run_times": {"this_property": ["HSE06 single point with band energies (20 atoms, 36 k-points, bands at 6 k-points, spin-polarised): 39 s on 16 vCPUs (AMD EPYC).", "r²SCAN+U single point with independent-particle optics (20 atoms, 144 k-points, 36-point k-mesh for the optics, 160 bands, k·p interpolation between the k-points, spin-polarised): 69 s on 16 vCPUs (AMD EPYC).", "r²SCAN+U single point with independent-particle optics (20 atoms, 144 k-points, 1 k-point for the optics, 39 empty bands, spin-polarised): 74 s on 16 vCPUs (AMD EPYC).", "Together these used 49 vCPU-minutes."]}}